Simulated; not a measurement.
{"formula": "Nb5Ir4Ga", "space_group": "P4/mmm", "property": "Mössbauer parameters", "of": {"nucleus": "193Ir"}, "method": {"name": "r²SCAN", "program": "dft", "known_error": "These runs use's own PAW data, which differ from the ground state's."}, "notes": ["Spin–orbit coupling is left out, which can move the gradients at and beside Ir. In our tests it moved some heavy elements' by next to nothing, and Bi's in Bi₂Se₃ by over half."], "structure": {"cell": {"a": 2.861, "c": 19.489}, "sites": [["Nb", "1a", 0, 0, 0], ["Nb", "2g", 0, 0, 0.1985], ["Nb", "2g", 0, 0, 0.3956], ["Ir", "2h", 0.5, 0.5, 0.0986], ["Ir", "2h", 0.5, 0.5, 0.2983], ["Ga", "1d", 0.5, 0.5, 0.5]], "relaxed_in": "r²SCAN", "starting_structure": "a calculated one from the Alexandria database"}, "values": {"sites": {"Ir1": {"isomer_shift_mm_per_s": 1.11, "quadrupole_splitting_mm_per_s": 1.3, "Vzz_1e21_V_per_m2": 8.46, "asymmetry": 0, "Vzz_axis": "along c"}, "Ir2": {"isomer_shift_mm_per_s": 1.1, "quadrupole_splitting_mm_per_s": 0.27, "Vzz_1e21_V_per_m2": 1.78, "asymmetry": 0, "Vzz_axis": "along c"}}, "mean_isomer_shift_mm_per_s": 1.11}, "ground_state": {"method": "r²SCAN", "program": "dft", "energy_above_hull_meV_per_atom": 39, "magnetic_order": "none"}, "notes_on_the_results": {"notes": ["The parameters are for atoms at rest. Velocities are for the γ ray of 73 keV. The splitting has the sign of eQVzz, for the ground level's tabulated quadrupole moment Q of +751 mb (Stone, IAEA, INDC(NDS)-0833, 2021). A site's number counts its element's sites in the structure's order.", "By Löwdin's projections in the DFT code, Ir1's d orbitals hold 7.91 electrons, and dxy + dx²−y² − (dxz + dyz)/2 − dz² is −0.01, with z along the axis of Vzz; Ir2's d orbitals hold 7.88 electrons, and dxy + dx²−y² − (dxz + dyz)/2 − dz² is 0.00, with z along the axis of Vzz. These counts move charge from anions to cations, so they compare only between sites with like neighbours, and to about 0.03 electron. A positive imbalance makes Vzz more positive, but uneven p orbitals, which aren't counted, often outweigh it.", "The isomer shift is against Ir metal, from the density at the nucleus by a straight line that is fitted to the measured shifts of 7 sites. So few sites make the known error itself unsure, and five of them are complex ions, which we calculated in salts of our own choice."]}, "run_times": {"this_property": ["r²SCAN single point with electric field gradients (10 atoms, 2,352 k-points): 2.8 min on 4 vCPUs (Intel Xeon).", "r²SCAN single point with electric field gradients on a coarser k-mesh as a check (10 atoms, 1,156 k-points): 48 s on 4 vCPUs (Intel Xeon).", "r²SCAN single point (10 atoms, 576 k-points): 51 s on 4 vCPUs (Intel Xeon).", "Together these used 18 vCPU-minutes."]}}